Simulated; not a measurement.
{"formula": "RbCeRhS3", "space_group": "P2_1/m", "property": "magnetic ground state among collinear orders", "method": {"name": "r²SCAN+rVV10", "program": "dft", "known_error": "On compounds of Ce, Yb and the actinides in our tests, it told rightly whether a magnet has a net moment or is an antiferromagnet in 29 of 41, and gave moments to 30 of 43 that have no magnetic order. Its competing phases and elements may have used any of our builds. Put on one zero, their energies agreed within 0.13 meV per atom in nine of ten, but about one magnetic run in fifty ended in another state."}, "notes": ["The moments are spins alone, and a site's is that within a sphere whose radius is about 0.4 of its atom's shortest bond.", "A label such as S1 counts that element's sites, in the structure's order.", "r²SCAN leaves the 4f electron of trivalent Ce at the Fermi level, which can make an insulator a metal. A partly filled 4f shell has several states in r²SCAN, and a calculation can end in one that is up to 0.1 eV per atom above the lowest.", "The moment on Ce is the spin alone, without the orbital moment, which opposes the spin and is usually larger."], "caution": "Some of these results are doubtful; see the notes after them.", "values": {"magnetic_order": "antiferromagnetic", "kind_of_order_is_decided_in_this_method": true, "net_moment_μB_per_formula_unit": 0.0, "site_moments_μB": {"Ce": [0.33, -0.33], "Rh": [0.14, -0.14], "S1": [0.04, -0.04]}, "list_of_orders": [{"order": "spins opposed in all of the Rh–Rh pairs at 2.72 Å, none of the Ce–Ce pairs at 4.03 Å, none at 4.16 Å, all at 7.43 Å and none of the Ce–Rh pairs at 7.28 Å", "energy_meV_per_magnetic_atom": -10.1}, {"order": "spins opposed in none of the Ce–Ce pairs at 4.03 Å, all at 4.16 Å and all at 7.43 Å", "energy_meV_per_magnetic_atom": -9.9}, {"order": "spins opposed in all of the Rh–Rh pairs at 2.72 Å, none of the Ce–Ce pairs at 4.03 Å, none at 4.16 Å, all at 7.43 Å and all of the Ce–Rh pairs at 7.28 Å", "energy_meV_per_magnetic_atom": -9.9}, {"order": "parallel spins", "energy_meV_per_magnetic_atom": 0}]}, "structure": {"cell": {"a": 8.954, "b": 4.024, "c": 9.261, "beta": 107.49}, "sites": [["Rb", "2e", 0.1967, 0.25, 0.235], ["Ce", "2e", 0.6772, 0.25, 0.1607], ["Rh", "2e", 0.0842, 0.25, 0.5866], ["S", "2e", 0.1237, 0.25, 0.8556], ["S", "2e", 0.5418, 0.25, 0.8457], ["S", "2e", 0.8121, 0.25, 0.4688]], "relaxed_in": "r²SCAN+rVV10", "starting_structure": "a calculated one from the Alexandria database"}, "ground_state": {"method": "r²SCAN+rVV10", "program": "dft", "energy_above_hull_meV_per_atom": 145}, "notes_on_the_results": {"notes": ["By their coarse meshes of k-points, the list's energies can be several meV off.", "Spins are parallel out to 7.05 Å, and opposed in all of the Ce–Ce pairs at 7.42 Å and in all at 7.53 Å. The spins form (100) layers 3.0 to 5.5 Å apart, two up and two down. DFT often gives a metal weak moments that the real one lacks, so this one's may not be real.", "This is the lowest state found from ten collinear starts. The list's distances and energies, per Ce, are from rougher runs with fewer k-points, on the structure relaxed from parallel spins. The order that ends lowest has none of Ce–Ce at 4.03 Å, none at 4.16 Å and all at 7.43 Å opposed. With the two compared states relaxed and with the full k-points, this state lies 9.6 meV per Ce below parallel spins. The list leaves out further states, from −4.0 up."]}}